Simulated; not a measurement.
{"formula": "InGa3P4", "space_group": "P-43m", "property": "core-level shift in X-ray photoemission", "of": {"line": "In 3d", "reference": "indium, in space group 139"}, "method": {"name": "r²SCAN without spin–orbit coupling, with a core electron taken out of one atom in a supercell of 32 atoms, and the valence electrons relaxed (ΔSCF). Our own script subtracts the reference crystal's result", "program": "VASP 6.6.1, with our DFT code and pydefect 0.10.1 for a charged supercell's images", "known_error": "In our tests on 31 lines of mostly covalent crystals with a gap and no oxygen or halogen, it missed the measured shifts by 0.3 eV on average, usually too high, and by about 0.9 in diamond, AlN and ZnS, while in ionic oxides most shifts were about 1 eV too high."}, "notes": ["The hole leaves the supercell charged. The screening part includes a correction of +0.25 eV for its periodic images, with the electrons' permittivity of 9.5 that our DFT code gives in r²SCAN.", "Counted from the valence band's top, as the known error's measurements of such crystals are too, a shift tells as much of that top as of the atom's charge. Counted from the Fermi level, as most spectra are, the line would lie higher by up to that top's real distance from the conduction band. The top is r²SCAN's, whose error differs between kinds of state, so a small shift between two crystals with unlike tops may be the functional's.", "A positive shift is a higher binding energy than the reference's. The initial-state part is from the level's depth in the ground state, and the screening part is positive where the hole is screened less well than in the reference. Satellites, vibrations and surfaces are left out.", "The level's depth is from the crystal's own cell, and the screening part from two runs of the supercell with the same settings, with the hole and without. There the hole's atom is a species of its own, and the others may have softer PAW files.", "The reference was calculated at its measured structure.", "The remaining notes are on the crystal's structure and ground state.", "The gap in r²SCAN is typically 20 to 30% too narrow, by our tests."], "values": {"binding_energy_from_the_valence_band_top_eV": 443.7, "binding_energy_shift_eV": -0.2, "initial_state_part_eV": -0.79, "screening_part_eV": 0.59, "counted_from": "the valence band's top", "reference_counted_from": "the Fermi level"}, "structure": {"cell": {"a": 5.566}, "sites": [["In", "1a", 0, 0, 0], ["Ga", "3c", 0, 0.5, 0.5], ["P", "4e", 0.2602, 0.2602, 0.2602]], "relaxed_in": "r²SCAN", "starting_structure": "an ordered model of a disordered alloy, made by putting other elements into a structure from the Materials Project or the Crystallography Open Database and relaxing it with the learned potential PET-OMat"}, "ground_state": {"method": "r²SCAN", "program": "our DFT code", "energy_above_hull_meV_per_atom": 25, "magnetic_order": "none"}, "run_times": {"this_property": ["Our DFT code, r²SCAN DFPT permittivity and Born charges with their ground state (8 atoms, 108 k-points, 256-point k-mesh for the density and further k-points of its own for the field's response): 33 s on 4 vCPUs (AMD EPYC).", "pydefect, image-charge correction: 3 s on 4 vCPUs (AMD EPYC).", "Its runs, timed or not, include those on its reference."]}}